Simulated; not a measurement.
{"formula": "Sc2Pt3CuSi4", "space_group": "P-4m2", "property": "plasma frequency and Fermi velocity", "method": {"name": "r²SCAN", "program": "The DFT code and BoltzTraP2 26.3.1", "known_error": "In our tests on 28 metals, its plasma frequencies missed the measured ones by 13% in the median and were mostly too high, most of all in the magnets Fe and FeSn, at 1.7 and 2.6 times the measured."}, "notes": ["BoltzTraP2 interpolated the bands from 315 irreducible k-points. The sums over the Fermi surface are at 300 K, without spin–orbit coupling. The plasma frequency is Drude's, unscreened. All electrons are taken to have one mean free path λ, which isn't calculated. Correlations that make electrons heavier are left out."], "structure": {"cell": {"a": 3.9, "c": 10.433}, "sites": [["Sc", "2g", 0, 0.5, 0.2306], ["Pt", "1a", 0, 0, 0], ["Pt", "2g", 0, 0.5, 0.6368], ["Cu", "1b", 0.5, 0.5, 0], ["Si", "1c", 0.5, 0.5, 0.5], ["Si", "1d", 0, 0, 0.5], ["Si", "2g", 0, 0.5, 0.8623]], "relaxed_in": "r²SCAN", "starting_structure": "a calculated one from the Alexandria database"}, "values": {"plasma_frequency_eV": 4.72, "rms_fermi_velocity_1e5_m_per_s": 5.61, "resistivity_times_mean_free_path_1e-16_ohm_m2": 13.4, "lowest_plasma_frequency_eV": 4.53, "highest_plasma_frequency_eV": 4.81, "resistivity_times_mean_free_path_along_best_axis_1e-16_ohm_m2": 13.2, "resistivity_times_mean_free_path_along_worst_axis_1e-16_ohm_m2": 13.8}, "ground_state": {"method": "r²SCAN", "program": "dft", "energy_above_hull_meV_per_atom": 2, "magnetic_order": "none"}, "notes_on_the_results": {"notes": ["The plasma frequency is 4.81 eV in the ab plane and 4.53 along c, with a root mean square of 4.72. On their own k-mesh, these sums have 0.43 states per eV and atom at the Fermi level.", "The resistivity times λ is 13.2 × 10⁻¹⁶ Ω m² in the ab plane and 13.8 along c, with a harmonic mean of 13.4."]}, "run_times": {"this_property": ["r²SCAN single point with band energies (10 atoms, 294 k-points, bands at 56 k-points): 22 s on 4 vCPUs (AMD EPYC).", "r²SCAN single point with band energies, 4 runs (10 atoms, 294 k-points): from 12 s (bands at 140 k-points) to 21 s (bands at 320 k-points) on 16 vCPUs (AMD EPYC), summing to 71 s.", "BoltzTraP2, band interpolation and Boltzmann transport, 3 runs (10 atoms, 6 bands): from 4 s (56 irreducible k-points) to 6 s (315 irreducible k-points) on 4 vCPUs (Intel Xeon), summing to 15 s.", "Together these used 21 vCPU-minutes."]}}